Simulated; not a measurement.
{"formula": "Y2Mg7", "space_group": "R-3m", "property": "magnetic moments under pressure", "method": {"name": "r²SCAN, from cells of slightly less and more volume with the shape and atoms relaxed, at 0 K", "program": "dft", "known_error": "In our tests of r²SCAN on three strongly magnetic metals, the net moment's fall with pressure was within 12% of the measured one in two of them, but three times too small in YFe₂, and in 29 crystals whose d ln m/d ln V was 1 or more, another meta-GGA found no magnetic order in half, and typically differed by a factor of two in the rest."}, "caution": "The crystal's structure or ground state is in some doubt; see the notes after the results.", "structure": {"cell": {"a": 6.01, "c": 43.753}, "sites": [["Y", "6c", 0, 0, 0.349], ["Y", "6c", 0, 0, 0.4439], ["Mg", "3a", 0, 0, 0], ["Mg", "6c", 0, 0, 0.1107], ["Mg", "6c", 0, 0, 0.2221], ["Mg", "9d", 0.5, 0, 0.5], ["Mg", "18h", 0.1644, 0.8356, 0.7217]], "relaxed_in": "r²SCAN", "starting_structure": "a calculated one from the Alexandria database"}, "values": {"log_moment_slope_with_log_volume": 1.29, "hydrostatic_bulk_modulus_GPa": 42.1}, "ground_state": {"method": "r²SCAN", "program": "dft", "energy_above_hull_meV_per_atom": 50, "magnetic_order": "antiferromagnetic", "kind_of_order_is_decided_in_this_method": false}, "notes_on_the_results": {"notes": ["With 2% less and more volume (steps of 0.02 in ln V), and the shape and atoms relaxed, in the same magnetic order, the pressure changes by +0.88 and −0.81 GPa, which is a bulk modulus of 42.1 GPa. Each 1% of volume changes a by 0.33% and c by 0.35%.", "The integral of the spin density's size, which is 0.06 μB per atom, changes by −2.69% when squeezed and by +2.46% when stretched, so d ln m/d ln V is 1.29.", "The remaining notes are on the crystal's structure and ground state.", "The crystal lies 50 meV per atom above another structure of this formula, one built by analogy with a form of Y₂Ag₇, in space group Cmcm.", "The magnetic order is undecided, since the lowest states are too close to rank with confidence. Only some starts reach its moments, and DFT often gives such a metal moments that the real one lacks, so this one's may not be real."]}, "run_times": {"this_property": ["r²SCAN relaxation in a fixed cell, 5 runs (36 atoms, 121 k-points, spin-polarised): from 1.8 min (2 steps) to 2.2 min (3 steps) on 16 vCPUs, summing to 9.8 min."]}}